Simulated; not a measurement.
{"defect": "a vacancy of O", "place": "1.1 Å into the amorphous Al₂O₃ from interface 2, bixbyite In₂O₃(001) over amorphous Al₂O₃", "stack": "amorphous Al₂O₃ on bixbyite In₂O₃(001)", "series": ["the O vacancy in a stack of amorphous Al₂O₃ on bixbyite In₂O₃(001), by its depth at interface 2, bixbyite In₂O₃(001) over amorphous Al₂O₃"], "model": "The clean cell has 230 atoms and is 10.2 × 10.2 Å in the plane. It repeats 15 Å of bixbyite In₂O₃ and 12 Å of amorphous Al₂O₃, with no vacuum. The periodic stack has 15 Å of bixbyite In₂O₃(001), at its own lattice, and 12 Å of amorphous Al₂O₃, with two abrupt interfaces and no hydrogen. The glass was melted and quenched between the crystal's faces, with springs to keep the crystal whole, on the learned potential NEP89, and then annealed on the learned potential PET-MAD, while a restraint kept the layers from polarising along the normal. This one was chosen from 8 that r²SCAN relaxed, by their energies, gaps, built-in fields and odd coordinations. r²SCAN aged it by keeping whichever of 140 local disturbances lowered it, and relaxed its atoms and its period. It is one model of many possible local structures. The disorder of so small a cell leaves a built-in field of about 0.5 V/nm in the film, in HSE06, which shifts its levels with depth.", "method": "Plane-wave PAW DFT in our DFT code, with waves that fade out about a cutoff of 510 eV and end at 561, the one k-point (¼, ¼, ¼) and 0.01 eV of Gaussian smearing. The meta-GGA r²SCAN and the screened hybrid HSE06 each relaxed all the atoms, at a fixed lattice. The learned potential PET-MAD, which knows no charge, relaxed 84 starts near this site and proposed 14 forms. Rough neutral single points, and then the relaxed states' orbitals, suggested which charges could be stable with the Fermi level between about 0.0 and 4.2 eV on HSE06's scale below. No charge past ±4 was tried, nor past ±2 in a cell that differs from the clean one only by an O atom or an added H. r²SCAN relaxed the likeliest forms, and some that were built by rule, with the charge +2, +1 or 0. In each charge that it held, it also relaxed any new form among the lowest two that another learned potential found from those forms and 32 or more distortions. That search had two rounds, whose starts and forms are counted together, repeats included. The second had more and other distortions, and handed up to twice as many forms to r²SCAN. HSE06 relaxed the lowest of them and further starts, with the charge +2, +1 or 0. Each charge's lowest state was then solved again, in every functional, with a free spin and a search for lower electronic states. A charge counts only if it stays at the defect. Its periodic images are removed by this study's own solution of Komsa and Pasquarello's model, with a Gaussian charge and a fitted dipole between layers of calculated permittivity, lined up at the far atoms. As a check, HSE06 relaxed each state again in a cell of twice the area, without that search. A layer's band edges are calculated apart, in the same functional on a k-mesh, and lined up by the potential at its inner atoms. They are the bulk material's, and lack a thin layer's confinement, though a monolayer's are those of the lone sheet. A crystal's have r²SCAN's shift from spin–orbit coupling, which nothing else has, and a glass's lie in the tails of its bands. No energy has vibrations or temperature.", "known_errors": "Against 10 measured levels of dangling bonds at Si and SiC under SiO₂, HSE06 was 0.58 eV off on average (28% of the gap). That failed our check, as it did no better between like cases than predicting no change. On Si its +1/0 levels were on average 0.31 eV too low (28%), and its 0/−1 levels 0.13 eV too high (12%). On SiC those of a C adatom over a second-layer C, which may not be the measured centre, were 2.01 eV too high (62%). Against 46 measured levels of main-group defects in bulk crystals, placed in the middle of such stacks' channels, HSE06 gave a value for 43, and was 0.13 eV off on average (7% of the gap). That missed our marks, but beat predicting no change between like cases. Against 24 measured levels of transition metals placed likewise, HSE06 was 0.18 eV off on average (13% of the gap). That passed our check. Against 9 measured levels in insulators, which are less surely assigned, HSE06 gave a value for 7, and was 0.54 eV off on average (8% of the insulator's calculated gap), mostly too low. That missed our marks, but beat predicting no change between like cases. Against 36 measured valence offsets at insulators, HSE06 was 0.73 eV off on average (36% of their size), mostly too low. That missed our marks, but beat predicting no change between like cases. HSE06's isotropic hyperfine couplings were a median of 22% from 9 measured ones. That missed our marks, but beat predicting no change between like cases. A 4×4 k-mesh moved r²SCAN's formation energies of seven defects by up to 0.03 eV (about 1%) in a stack on Si that is 12 Å wide, and a Si vacancy's by 0.18 eV (about 5%) in one of 11 Å. The search for forms had one round unless the method says two, and it can miss a lower one, above all in a glass. After one round, a harder search put some charge over 0.1 eV lower in r²SCAN in 18 of 70 random defects, by 0.55 eV on average (19% of those formation energies) and up to 1.3. After two, a third round did so in 8 of 50 others, by 0.47 eV on average (23% of those formation energies) and up to 1.0. A state with fewer than two unpaired electrons had our DFT code's light search for lower electronic states, and its standard one lowered none of 180 such states. In 139 defects, VASP's r²SCAN levels on the same structures differed by 0.02 eV on average (0.8% of the first layer's HSE06 gap).", "notes": ["In r²SCAN charge +2 lies 1.25 eV lower, by its relaxation alone, once the defect has moved to a site nearby, which isn't counted here.", "A cell of twice the area moves HSE06's energy of charge +2 by +0.21 eV, so the values aren't converged to better than that.", "In a cell of twice the area, charge +1 didn't stay at the defect or gave no result, so it may be bound only by the small cell.", "No vacancy was annealed. An ionic glass can close up around an ionised one, so charge +2 may reach lower forms, which would raise its levels. In two bulk cells of amorphous IGZO, anneals gained 0.5 to 0.9 eV, though much of that may have been the glass's own ageing.", "The defect may have further levels in its own layer's wider gap, since a charge whose orbital lies in the bands of bixbyite In₂O₃ can't be kept on it here.", "In HSE06 the valence band of amorphous Al₂O₃ reaches into the gap of bixbyite In₂O₃, to 0.42 eV, so a level or a Fermi level under that lies in that band.", "At a level outside the gap of bixbyite In₂O₃, one of the two charges would in time give its carrier to those bands. It stays at the defect here, since this thin cell's gap is wider or its own atoms hold it."], "conventions": "Edges, levels and orbitals count from each functional's own valence edge of bixbyite In₂O₃, where that layer comes nearest to the defect. A formation energy has the Fermi level there, and exchanges atoms with O₂ molecules. Atoms keep their numbers in the clean stack. The near atoms' places count from the defect's centre, with z across the layers. Each is at its periodic image nearest that, so a bond may cross the cell's edge. An IAO charge is an atom's charge in our DFT code's intrinsic atomic orbitals. A distortion includes any shift of whole layers against each other, which so small a cell can exaggerate.", "the_site_in_the_clean_stack_in_HSE06": {"atoms": [{"atom": "O167", "bonds_angstrom": ["Al 1.843", "Al 1.880", "Al 2.141", "In 2.323"], "bond_angles_degrees": [94.4, 94.5, 95.2, 115.5, 124.2, 129.8], "iao_charge": -0.85}], "distances_between_its_neighbours_angstrom": [2.93, 2.96, 3.12, 3.37, 3.69, 3.78]}, "band_edges_eV": {"HSE06": {"bixbyite In₂O₃": {"valence": 0.0, "conduction": 2.6}, "amorphous Al₂O₃": {"valence": 0.42, "conduction": 5.86}}, "HISS": {"bixbyite In₂O₃": {"valence": 0.0, "conduction": 3.55}, "amorphous Al₂O₃": {"valence": 0.35, "conduction": 6.86}}, "TASK": {"bixbyite In₂O₃": {"valence": 0.0, "conduction": 2.67}, "amorphous Al₂O₃": {"valence": 0.49, "conduction": 6.61}}, "r²SCAN": {"bixbyite In₂O₃": {"valence": 0.0, "conduction": 1.67}, "amorphous Al₂O₃": {"valence": 0.51, "conduction": 4.88}}, "G₀W₀ from HSE06, in the bulk crystal, on HSE06's scale, with no like correction to the defect's levels": {"known_error": "G₀W₀'s edges aren't shown to be better than the hybrids'. It has no vertex terms or vibrations, its gap of Si is 1.41 eV, or 26% over the 1.12 measured at room temperature, and a start from r²SCAN made seven crystals' gaps 6 to 15% narrower.", "bixbyite In₂O₃": {"valence": -0.86, "conduction": 2.54}}}, "lowest held charges as the Fermi level rises through the gap of bixbyite In₂O₃": {"HSE06": ["+2"], "HISS": ["+2"], "TASK": ["+2"], "r²SCAN": ["+2"]}, "charge_transition_levels": [{"charges": "+2/+1", "eV": {"HSE06": 4.31, "HISS": 5.17, "TASK": 3.68}, "against bixbyite In₂O₃": {"over the conduction edge": ["HSE06", "HISS", "TASK"]}, "in_HSE06": {"both_charges_can_be_the_lowest": false, "note": "The two charges differ in their bonds, so the distortion and any relaxation energy include that rebonding, which may have a barrier.", "from the edges of bixbyite In₂O₃, eV": {"over_valence": 4.31, "under_conduction": -1.71}, "from the edges of amorphous Al₂O₃, eV": {"over_valence": 3.89, "under_conduction": 1.54}, "at the fixed atoms of charge +1": {"vertical_level_eV": 2.36, "relaxation_energy_eV": 1.95}}}, {"charges": "+2/0", "eV": {"HSE06": 3.81, "HISS": 4.56, "TASK": 3.25, "r²SCAN": 3.01}, "against bixbyite In₂O₃": {"over the conduction edge": ["HSE06", "HISS", "TASK", "r²SCAN"]}, "in_HSE06": {"both_charges_can_be_the_lowest": true, "mass_weighted_distortion_angstrom_root_u": 15.8, "note": "The two charges differ in their bonds, so the distortion and any relaxation energy include that rebonding, which may have a barrier.", "from the edges of bixbyite In₂O₃, eV": {"over_valence": 3.81, "under_conduction": -1.21}, "from the edges of amorphous Al₂O₃, eV": {"over_valence": 3.39, "under_conduction": 2.05}, "eV in a cell of twice the area": 3.72}}, {"charges": "+1/0", "eV": {"HSE06": 3.3, "HISS": 3.96, "TASK": 2.82}, "against bixbyite In₂O₃": {"over the conduction edge": ["HSE06", "HISS", "TASK"]}, "in_HSE06": {"both_charges_can_be_the_lowest": false, "mass_weighted_distortion_angstrom_root_u": 5.2, "that without the shift of the whole bixbyite In₂O₃ against the rest": 4.5, "from the edges of bixbyite In₂O₃, eV": {"over_valence": 3.3, "under_conduction": -0.7}, "from the edges of amorphous Al₂O₃, eV": {"over_valence": 2.88, "under_conduction": 2.55}, "at the fixed atoms of charge 0": {"vertical_level_eV": 2.26, "relaxation_energy_eV": 1.04}}}], "U = E(q+1) + E(q−1) − 2E(q), in eV, by q": {"+1": {"HSE06": -1.01, "HISS": -1.21, "TASK": -0.86}}, "charge_states": [{"charge": "+2", "formation_energy_eV": {"HSE06": -2.33, "HISS": -3.3, "r²SCAN": -0.46}, "in_HSE06": {"net_spin_moment_mu_B": 0, "atoms": [{"atom": "Al149", "bonds_angstrom": {"O187": 1.775, "O212": 1.832, "O186": 1.885, "O228": 1.953, "O192": 2.095}, "iao_charge": 1.33, "iao_charge_in_the_clean_stack": 1.32}, {"atom": "Al123", "bonds_angstrom": {"O228": 1.787, "O111": 1.801, "O189": 1.836, "O207": 1.84, "O179": 2.097}, "iao_charge": 1.3, "iao_charge_in_the_clean_stack": 1.25}, {"atom": "Al139", "bonds_angstrom": {"O109": 1.737, "O212": 1.802, "O179": 1.806, "O175": 1.85}, "bond_angles_degrees": [88.1, 96.5, 101.1, 112.3, 116.2, 136.8], "iao_charge": 1.33, "iao_charge_in_the_clean_stack": 1.28}, {"atom": "In7", "bonds_angstrom": {"O89": 2.089, "O96": 2.129, "O207": 2.133, "O185": 2.15, "O108": 2.223}, "iao_charge": 1.26, "iao_charge_in_the_clean_stack": 1.27}, {"atom": "In2", "bonds_angstrom": {"O105": 2.056, "O185": 2.096, "O90": 2.143, "O93": 2.148, "O211": 2.242}, "iao_charge": 1.27, "iao_charge_in_the_clean_stack": 1.26}, {"atom": "O173", "bonds_angstrom": {"Al122": 1.764, "Al152": 1.843, "In1": 2.243}, "bond_angles_degrees": [89.2, 115.4, 124.8], "iao_charge": -0.88, "iao_charge_in_the_clean_stack": -0.88}, {"atom": "In8", "bonds_angstrom": {"O106": 2.082, "O96": 2.09, "O202": 2.211, "O92": 2.221, "O177": 2.359}, "iao_charge": 1.27, "iao_charge_in_the_clean_stack": 1.25}, {"atom": "O207", "bonds_angstrom": {"Al123": 1.84, "Al126": 1.892, "In7": 2.133}, "bond_angles_degrees": [86.2, 113.8, 159.4], "iao_charge": -0.86, "iao_charge_in_the_clean_stack": -0.85}], "distances_across_the_defect_angstrom": {"Al123–Al139": 3.07, "Al149–Al139": 3.21, "Al149–Al123": 3.31, "Al123–In7": 3.33, "Al139–In7": 3.92, "Al149–In7": 4.07}, "new_bonds_angstrom": {"In3–O212": 2.37, "Al127–O194": 2.2, "Al133–O230": 1.88, "Al149–O228": 1.95, "Al152–O173": 1.84, "Al155–O221": 2.01}, "broken_bonds_angstrom": {"In2–O173": 2.51, "In8–O207": 2.74, "Al128–O228": 3.19, "Al133–O196": 3.01, "Al133–O221": 2.86, "Al150–O196": 2.95, "Al152–O212": 3.74}, "largest_move_of_a_host_atom_angstrom": {"within 5 Å": 1.29, "beyond": 0.79}, "included_correction_for_periodic_images_eV": 0.14, "near_atoms_angstrom": {"O212": [0.56, -1.06, 0.28], "O228": [0.03, 0.38, -1.77], "Al149": [1.68, -0.16, -0.87], "Al123": [-1.41, 1.03, -0.94], "Al139": [-0.93, -1.92, -0.24], "O207": [-2.08, 1.1, 0.77], "In7": [-0.58, 1.05, 2.29], "O179": [-2.24, -0.9, -0.96], "O111": [-0.69, 2.67, -0.76], "O192": [2.98, 0.07, 0.76], "O185": [0.67, 2.62, 1.52], "O109": [-1.36, -2.53, 1.32], "In3": [2.01, -1.29, 2.14], "O186": [2.31, 1.05, -2.16], "O187": [2.86, -1.43, -1.25], "Al155": [0.82, 0.87, -3.32], "O89": [0.8, 0.02, 3.46], "O204": [-0.73, -2.07, -3.09], "O189": [-2.96, 1.82, -1.53], "O108": [-2.0, -0.34, 3.28], "Al126": [-3.79, 1.0, -0.03], "O175": [-1.35, -3.58, -0.94], "O96": [-1.53, 2.46, 3.58], "In8": [-3.01, 3.18, 2.3], "Al152": [2.65, -4.15, 0.42], "O177": [-1.52, 4.6, 1.14], "In2": [2.04, 3.84, 2.54], "O105": [3.17, 2.29, 3.28], "O211": [1.14, -4.87, 1.09], "O202": [-4.54, 2.45, 0.88], "O92": [-4.26, 1.9, 3.6], "O93": [0.47, 4.68, 3.75], "O173": [3.8, 4.67, 0.97], "Al122": [4.92, 3.8, -0.09], "In1": [4.75, -4.05, 2.4], "O106": [-4.04, 4.67, 3.31], "O90": [3.31, 5.07, 3.74]}}, "change of HSE06's formation energy in a cell of twice the area, eV": 0.21, "higher_forms_without_the_electronic_search": {"HSE06": [{"eV_higher": 0.08, "net_spin_moment_mu_B": 0, "new_bonds_angstrom": {"Al127–O194": 2.15, "Al133–O230": 1.87, "Al149–O228": 1.89, "Al155–O221": 2.0}, "broken_bonds_angstrom": {"In4–O192": 2.68, "In8–O207": 2.99, "Al128–O228": 3.33, "Al133–O196": 2.98, "Al133–O221": 2.91, "Al150–O196": 2.93}}], "r²SCAN": [{"eV_higher": 0.05, "net_spin_moment_mu_B": 0, "new_bonds_angstrom": {"Al127–O194": 2.16, "Al133–O230": 1.87, "Al149–O228": 1.89, "Al155–O221": 2.0}, "broken_bonds_angstrom": {"In8–O207": 2.92, "Al128–O228": 3.32, "Al133–O196": 2.97, "Al133–O221": 2.93, "Al150–O196": 2.94}}, {"eV_higher": 0.21, "net_spin_moment_mu_B": 0, "new_bonds_angstrom": {"O109–Al142": 2.04, "O111–Al145": 2.13, "O112–Al137": 1.88, "Al124–O228": 1.87, "Al127–O194": 2.21, "Al133–O230": 1.89, "Al137–O220": 1.99, "Al149–O226": 1.8, "Al155–O221": 2.1}, "broken_bonds_angstrom": {"In8–O207": 2.79, "Al128–O228": 3.31, "Al131–O168": 2.37, "Al133–O196": 3.04, "Al133–O221": 2.62, "Al137–O192": 3.31, "Al137–O226": 3.06, "Al149–O212": 3.16, "Al150–O196": 3.05, "Al157–O204": 2.41}}, {"eV_higher": 0.31, "net_spin_moment_mu_B": 0, "new_bonds_angstrom": {"In3–O212": 2.44, "O109–Al142": 2.02, "O112–Al137": 1.9, "Al133–O230": 2.05, "Al137–O220": 1.93, "Al139–O204": 1.87, "Al149–O226": 1.8}, "broken_bonds_angstrom": {"In8–O207": 2.94, "Al128–O204": 2.94, "Al133–O196": 3.0, "Al137–O192": 3.32, "Al137–O226": 3.12, "Al149–O212": 3.28}}, {"eV_higher": 0.8, "net_spin_moment_mu_B": 0, "new_bonds_angstrom": {"Al133–O230": 2.03, "Al139–O204": 1.91, "Al152–O187": 2.25}, "broken_bonds_angstrom": {"In8–O207": 2.97, "Al128–O204": 2.87, "Al133–O196": 3.02}}]}}, {"charge": "+1", "formation_energy_eV": {"HSE06": 1.98, "HISS": 1.87}, "in_HSE06": {"net_spin_moment_mu_B": 1, "atoms": [{"atom": "Al149", "bonds_angstrom": {"O187": 1.719, "O192": 1.8, "O212": 1.835, "O186": 1.836}, "bond_angles_degrees": [85.2, 94.2, 99.9, 107.8, 112.5, 138.8], "iao_charge": 1.31, "iao_charge_in_the_clean_stack": 1.32}, {"atom": "Al123", "bonds_angstrom": {"O111": 1.797, "O228": 1.813, "O189": 1.82, "O207": 1.881, "O179": 2.033}, "iao_charge": 1.25, "iao_charge_in_the_clean_stack": 1.25}, {"atom": "Al139", "bonds_angstrom": {"O109": 1.769, "O212": 1.803, "O175": 1.813, "O179": 1.819, "O204": 2.254}, "iao_charge": 1.29, "iao_charge_in_the_clean_stack": 1.28}, {"atom": "In7", "bonds_angstrom": {"O96": 2.164, "O89": 2.198, "O185": 2.247, "O207": 2.282, "O108": 2.319}, "iao_charge": 1.04, "iao_charge_in_the_clean_stack": 1.27}], "distances_across_the_defect_angstrom": {"Al123–Al139": 3.22, "Al149–Al139": 3.34, "Al123–In7": 3.37, "Al149–Al123": 3.78, "Al149–In7": 3.95, "Al139–In7": 4.18}, "new_bonds_angstrom": {"Al137–O220": 2.21}, "largest_move_of_a_host_atom_angstrom": {"within 5 Å": 0.42, "beyond": 0.17}, "hirshfeld_spins": {"In7": 0.3, "Al149": 0.07, "O207": 0.06, "O89": 0.05}, "hyperfine_couplings_MHz": [{"atom": "In7", "isotope": "In-115", "isotropic": 4716.0, "principal_values": [4663.1, 4666.7, 4818.0]}, {"atom": "In3", "isotope": "In-115", "isotropic": 209.2, "principal_values": [205.4, 205.8, 216.3]}, {"atom": "O89", "isotope": "O-17", "isotropic": -105.7, "principal_values": [-119.3, -99.3, -98.5]}, {"atom": "O207", "isotope": "O-17", "isotropic": -88.4, "principal_values": [-104.6, -80.8, -79.9]}], "localised_orbitals": [{"eV": 2.73, "spin": "up", "filling": 1.0, "share_on_the_near_atoms": 0.64, "largest_shares": {"In7": 0.28, "O89": 0.07, "O207": 0.06, "O185": 0.06}}], "included_correction_for_periodic_images_eV": 0.08, "near_atoms_angstrom": {"O212": [0.83, -1.84, -0.25], "Al149": [1.91, -0.41, -0.64], "Al123": [-1.6, 0.94, -1.0], "Al139": [-0.93, -2.16, -0.49], "In7": [-0.46, 1.03, 2.17], "O228": [-0.7, 0.43, -2.49], "O111": [-0.61, 2.43, -0.79], "O207": [-2.25, 1.12, 0.76], "O179": [-2.24, -0.99, -0.96], "O192": [2.84, -0.01, 0.84], "O109": [-1.24, -2.4, 1.24], "O186": [2.11, 0.85, -1.96], "O185": [0.76, 2.78, 1.46], "Al155": [0.83, 0.84, -3.27], "In3": [2.17, -1.24, 2.43], "O204": [-0.67, -2.25, -2.72], "O187": [3.03, -1.59, -1.19], "O89": [0.87, 0.04, 3.61], "O108": [-1.95, -0.35, 3.29], "O189": [-3.14, 1.76, -1.52], "O175": [-1.55, -3.8, -0.94], "O96": [-1.44, 2.41, 3.53]}}}, {"charge": "0", "formation_energy_eV": {"HSE06": 5.29, "HISS": 5.82, "r²SCAN": 5.55}, "in_HSE06": {"net_spin_moment_mu_B": 0, "atoms": [{"atom": "Al149", "bonds_angstrom": {"O187": 1.749, "O192": 1.824, "O212": 1.858, "O186": 1.885}, "bond_angles_degrees": [82.9, 90.5, 95.0, 110.9, 111.1, 138.0], "iao_charge": 1.24, "iao_charge_in_the_clean_stack": 1.32}, {"atom": "Al123", "bonds_angstrom": {"O111": 1.795, "O228": 1.83, "O189": 1.841, "O207": 1.896, "O179": 2.066}, "iao_charge": 1.22, "iao_charge_in_the_clean_stack": 1.25}, {"atom": "Al139", "bonds_angstrom": {"O109": 1.748, "O212": 1.787, "O175": 1.818, "O179": 1.819}, "bond_angles_degrees": [93.7, 96.8, 104.3, 104.7, 118.2, 130.4], "iao_charge": 1.29, "iao_charge_in_the_clean_stack": 1.28}, {"atom": "In7", "bonds_angstrom": {"O185": 2.286, "O89": 2.322, "O96": 2.362, "O207": 2.422}, "bond_angles_degrees": [80.4, 82.7, 88.2, 100.5, 105.8, 149.7], "iao_charge": 0.78, "iao_charge_in_the_clean_stack": 1.27}], "distances_across_the_defect_angstrom": {"Al123–In7": 3.18, "Al123–Al139": 3.24, "Al149–Al139": 3.28, "Al149–In7": 3.5, "Al149–Al123": 3.7, "Al139–In7": 3.91}, "new_bonds_angstrom": {"Al137–O220": 2.26}, "largest_move_of_a_host_atom_angstrom": {"within 5 Å": 0.35, "beyond": 0.15}, "localised_orbitals": [{"eV": 2.62, "spin": "both", "filling": 1.0, "share_on_the_near_atoms": 0.74, "largest_shares": {"In7": 0.33, "Al149": 0.08, "O89": 0.07, "O207": 0.06}}], "included_correction_for_periodic_images_eV": -0.04, "near_atoms_angstrom": {"Al149": [1.82, -0.39, -0.56], "Al123": [-1.59, 0.98, -0.94], "O212": [0.82, -1.93, -0.26], "In7": [-0.25, 0.9, 1.94], "Al139": [-0.94, -2.15, -0.42], "O179": [-2.24, -0.98, -0.92], "O228": [-0.73, 0.47, -2.47], "O111": [-0.65, 2.5, -0.78], "O207": [-2.35, 1.24, 0.78], "O186": [2.07, 0.88, -1.93], "O109": [-1.26, -2.45, 1.28], "O192": [2.91, -0.03, 0.86], "O185": [0.85, 2.82, 1.4], "Al155": [0.81, 0.86, -3.23], "In3": [2.17, -1.26, 2.45], "O187": [2.99, -1.53, -1.19], "O204": [-0.71, -2.21, -2.77], "O89": [0.93, -0.02, 3.72], "O189": [-3.14, 1.77, -1.55], "O175": [-1.56, -3.78, -0.94], "O96": [-1.34, 2.31, 3.49]}}, "change of HSE06's formation energy in a cell of twice the area, eV": 0.03}], "to_add_to_HSE06's_formation_energies_eV": {"with O from amorphous Al₂O₃ that is in equilibrium with the element Al": -5.0}, "charges_tried_and_not_held": {"r²SCAN": {"+1": "an electron lay in the stack's own empty states, wholly or in part"}}, "agreement_of_the_functionals": {"formation_energies_of_one_sign": "3 of 3"}, "run_times": ["r²SCAN relaxation in our DFT code, 14 runs (229 to 230 atoms): 66 to 681 s each on 16 vCPUs (AMD EPYC, Intel Xeon, Intel Xeon Platinum 8488C).", "search of the defect's forms with the learned potential PET-MAD, 2 runs (229 atoms): 318 to 389 s each on 16 vCPUs (AMD EPYC, Intel Xeon).", "r²SCAN single point with a search for lower states in our DFT code, 3 runs (229 to 230 atoms): 100 to 365 s each on 16 vCPUs (AMD EPYC, Intel Xeon, Intel Xeon 6975P-C).", "r²SCAN rough single points on the proposed forms in our DFT code, 4 runs (229 atoms): 33 to 128 s each on 16 vCPUs (AMD EPYC, AMD EPYC 9755).", "relaxations with a learned potential, and not DFT, 4 runs (229 atoms): 9 to 19 s each on one shared H100.", "r²SCAN relaxation in our DFT code, 2 runs (229 atoms): 10 to 16 s each on one H100.", "r²SCAN single point with a search for lower states in our DFT code (229 atoms): 11 s on one H100.", "HSE06 relaxation in our DFT code, 5 runs (229 to 230 atoms): 186 to 696 s each on 16 vCPUs (AMD EPYC, Intel Xeon).", "HSE06 single point with a search for lower states in our DFT code, 3 runs (229 to 230 atoms): 371 to 833 s each on 32 vCPUs (AMD EPYC).", "HSE06 single point with a search for lower states in our DFT code, 3 runs (229 atoms): 29 to 32 s each on one H100.", "HISS single point with a search for lower states in our DFT code, 2 runs (229 to 230 atoms): 462 to 1,236 s each on 32 vCPUs (AMD EPYC, Intel Xeon).", "HISS single point with a search for lower states in our DFT code, 2 runs (229 atoms): 42 s each on one H100.", "TASK single point with a search for lower states in our DFT code, 4 runs (229 to 230 atoms): 94 to 702 s each on 16 vCPUs (AMD EPYC, Intel Xeon).", "HSE06 relaxation in our DFT code (460 atoms): 26 s on one H200.", "HSE06 relaxation in our DFT code, 3 runs (459 atoms): 32 to 79 s each on one H100."]}